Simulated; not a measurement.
{"formula": "Mn5Fe5Si6", "space_group": "Amm2", "property": "relaxed structure and formation energy", "method": {"name": "r²SCAN", "program": "dft", "known_error": "On magnetic metals in our tests, it missed measured formation enthalpies by 0.08 eV per atom and volumes by 2% on average. Its competing phases and elements may have used any of our builds. Put on one zero, their energies agreed within 0.13 meV per atom in nine of ten, but about one magnetic run in fifty ended in another state."}, "notes": ["A learned potential took the relaxation's first steps, and DFT finished it. No distortion of lower symmetry was looked for, except any that an order of spins or orbitals brings, so the crystal may be unstable against one.", "The hull is built from a list of measured and predicted phases of these elements, in the same method. Most of those were relaxed by a learned potential and then loosely by DFT, which in a few left the potential's cell as it was.", "In our tests the cohesive energies of 22 transition metals missed by 0.4 eV per atom on average, and a compound carries its elements' errors in proportion.", "The states at the Fermi level are averaged over about 0.1 eV.", "A label such as Mn1 counts that element's sites, in the structure's order.", "The formation energy is relative to antiferromagnetic δ-Mn (lower in r²SCAN than its usual form), ferromagnetic bcc Fe and diamond Si.", "r²SCAN puts the magnetic metals Cr, Fe and Co too low in energy beside many of their compounds, so one that has been made can seem unstable, most of all where that element is among its competing phases. In our tests, the formation energies of CoSb, Co₂P, Zr₂Co, HfCo₂, FeGe, FeSi and Cr₃Si lay about 0.1 to 0.2 eV per atom above measured ones, but those of Pt's alloys with Cr or Fe (CrPt₃, FePt, FePt₃ and Fe₃Pt) lay about as far below.", "r²SCAN can give a metal moments that are too large, or that the real one lacks, and can choose the wrong order."], "structure": {"cell": {"a": 4.766, "b": 12.017, "c": 6.709}, "sites": [["Mn", "2a", 0, 0, 0], ["Mn", "8f", 0.2496, 0.165, 0.2717], ["Fe", "2b", 0.5, 0, 0.5679], ["Fe", "4d", 0, 0.1266, 0.6441], ["Fe", "4e", 0.5, 0.1225, 0.8978], ["Si", "2a", 0, 0, 0.3781], ["Si", "2b", 0.5, 0, 0.1772], ["Si", "4d", 0, 0.1993, 0.9676], ["Si", "4e", 0.5, 0.2002, 0.5738]], "relaxed_in": "r²SCAN", "before_relaxation": {"source": "a calculated one from the Alexandria database", "space_group": "Amm2", "cell": {"a": 4.636, "b": 11.848, "c": 6.726}, "sites": [["Mn", "2a", 0, 0, 0], ["Mn", "8f", 0.2501, 0.1642, 0.2673], ["Fe", "2b", 0.5, 0, 0.5326], ["Fe", "4d", 0, 0.1239, 0.6493], ["Fe", "4e", 0.5, 0.1249, 0.8933], ["Si", "2a", 0, 0, 0.3833], ["Si", "2b", 0.5, 0, 0.1605], ["Si", "4d", 0, 0.2013, 0.9648], ["Si", "4e", 0.5, 0.1958, 0.574]]}}, "values": {"formation_energy_eV_per_atom": -0.256, "energy_above_hull_meV_per_atom": 93, "cohesive_energy_eV_per_atom": 4.47, "band_gap_eV": 0.0, "states_at_fermi_level_per_eV_per_atom": 0.49, "unenhanced_sommerfeld_coefficient_mJ_per_K2_per_mol_of_atoms": 1.15, "density_g_per_cm3": 6.24, "volume_Å3_per_atom": 12.01, "magnetic_order": "ferromagnetic", "kind_of_order_is_decided_in_this_method": true, "net_moment_μB_per_formula_unit": 23.66, "dimensions_of_bonding": 3, "is_polar": true, "nearest_neighbours_Å": {"Fe–Si": 2.34, "Mn–Mn": 2.38, "Mn–Si": 2.39}, "neighbours": {"Mn1": "5 Si (2 at 2.40, 1 at 2.54 and 2 at 2.66 Å), 6 Fe (2 at 2.83 and 4 at 2.88 Å) and 4 Mn at 2.94 Å", "Mn2": "3 Mn (1 at 2.38, 1 at 2.39 and 1 at 2.94 Å), 6 Si at 2.39 to 2.42 Å and 4 Fe at 2.81 to 2.94 Å", "Fe1": "5 Si (2 at 2.41, 1 at 2.62 and 2 at 2.70 Å) and 6 Fe (2 at 2.66 and 4 at 2.87 Å)", "Fe2": "5 Si at 2.34 to 2.59 Å, 5 Mn (2 at 2.81, 1 at 2.83 and 2 at 2.90 Å) and 4 Fe (2 at 2.87 and 2 at 2.93 Å)", "Fe3": "5 Si at 2.37 to 2.60 Å, 4 Fe (1 at 2.66, 2 at 2.93 and 1 at 2.94 Å) and 6 Mn (2 at 2.82, 2 at 2.88 and 2 at 2.94 Å)", "Si1": "4 Fe (2 at 2.35 and 2 at 2.70 Å), 5 Mn (4 at 2.42 and 1 at 2.54 Å) and 2 Si at 2.74 Å", "Si2": "3 Fe (2 at 2.38 and 1 at 2.62 Å), 6 Mn (4 at 2.40 and 2 at 2.66 Å) and 2 Si at 2.74 Å", "Si3": "4 Fe (1 at 2.34, 1 at 2.40 and 2 at 2.60 Å), 5 Mn (3 at 2.40 and 2 at 2.41 Å) and 2 Si at 2.76 Å", "Si4": "5 Fe at 2.37 to 2.59 Å, 4 Mn (2 at 2.39 and 2 at 2.41 Å) and 2 Si at 2.76 Å"}, "lowest_mixture_of_other_formulas": [{"formula": "Mn3Fe2Si3", "space_group": "P6_3/mcm", "share_of_atoms": 0.5, "formation_energy_eV_per_atom": -0.366, "structure_is_from": "OQMD"}, {"formula": "MnFeSi", "space_group": "Pnma", "share_of_atoms": 0.375, "formation_energy_eV_per_atom": -0.352, "structure_is_by_analogy": true}, {"formula": "FeSi", "space_group": "P2_13", "share_of_atoms": 0.125, "formation_energy_eV_per_atom": -0.276, "structure_is_from": "the Materials Project"}], "energy_above_that_mixture_meV_per_atom": 93}, "notes_on_the_results": {"notes": ["Another structure of this formula, one from the Materials Project in space group Amm2 too but with its atoms arranged differently, lies 83 meV per atom below the crystal. That structure has a formation energy of −0.339 eV per atom and 12.0 Å³ per atom, and is listed with 16 atoms in its primitive cell. On its own mesh of k-points, that structure's gap is zero in r²SCAN."]}, "run_times": {"relaxation_and_ground_state": ["The learned potential PET-OMat, first guess at the structure, which DFT may not use (16 atoms): 10 s on 4 vCPUs (AMD EPYC).", "r²SCAN single point, 2 runs (spin-polarised): 21 s (16 atoms, 48 k-points) and 39 s (32 atoms, 24 k-points) on 4 vCPUs (AMD EPYC).", "r²SCAN single point, 43 runs (spin-polarised): from 7 s (16 atoms, 252 k-points, light settings) to 60 s (32 atoms, 210 k-points) on 16 vCPUs (AMD EPYC), summing to 17 min.", "r²SCAN relaxation, 5 runs (spin-polarised): from 53 s (16 atoms, 192 k-points, 8 steps) to 2.4 min (32 atoms, 96 k-points, 16 steps) on 16 vCPUs (AMD EPYC), summing to 6.8 min.", "r²SCAN single point with band energies (16 atoms, 480 k-points, bands at 211 k-points, spin-polarised): 3.0 min on 16 vCPUs (Intel Xeon).", "Together these used 7.3 vCPU-hours."]}}